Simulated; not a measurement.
{"formula": "GaSnBiTe", "space_group": "R3m", "property": "one free layer's structure and bands, and the energy to peel it off the crystal", "method": {"name": "r²SCAN+rVV10, with HSE06 for the gap that is marked so", "program": "dft", "known_error": "In our tests its exfoliation energies lay within the wide scatter of measurements for three crystals and 35% under the one measurement for a fourth, the gaps of 11 monolayers were on average a fifth narrower than tunnelling spectra give on a substrate (which itself narrows them), and the ionisation energies of three dichalcogenides were within 0.15 eV of the usual values on a substrate, so that with the narrow gaps their affinities came out 0.4 to 0.6 eV too large, while wide-gap BN's ionisation energy was 1.5 eV too small. Those tests were all without HSE06."}, "notes": ["A layer's two faces differ, and the crystal's layers all point one way, so the free layer's energy includes that of the field across it, which the crystal lacks.", "The layer is polar, so its ionisation energies and affinities are for its lower face and then its upper one, by the heights in its structure.", "The layer's other figures leave out spin–orbit coupling.", "The layer was relaxed with about 14 Å of vacuum between its images, keeping its symmetry, and wasn't tested for distortions or unstable vibrations. Its cell is converged to about 0.3% by its stress, with any steps made between relaxations in fixed cells.", "The space group and the ground state are the bulk crystal's, as are the sizes of the errors in the later notes, though their warnings about the method hold for the layer too."], "caution": "Some of these results are doubtful; see the notes after them.", "structure": {"free_layer": {"layer_group_in_its_standard_setting": "p3m1", "cell": {"a": 4.273, "b": 4.273, "gamma": 120.0}, "columns": ["element", "x", "y", "height_Å"], "atoms": [["Ga", 0.0, 0.0, -1.449], ["Sn", 0.0, 0.0, 1.156], ["Bi", 0.6667, 0.3333, 2.612], ["Te", 0.3333, 0.6667, -2.612]], "relaxed_in": "r²SCAN+rVV10"}, "bulk_crystal": {"cell": {"a": 4.295, "c": 25.515}, "sites": [["Ga", "3a", 0, 0, 0], ["Sn", "3a", 0, 0, 0.1021], ["Bi", "3a", 0, 0, 0.8254], ["Te", "3a", 0, 0, 0.2878]], "relaxed_in": "r²SCAN+rVV10", "starting_structure": "a calculated one from the Alexandria database"}}, "values": {"exfoliation_energy_meV_per_Å2": 17.4, "exfoliation_energy_meV_per_atom": 70, "exfoliation_energy_from_a_better_stacking_meV_per_Å2": 17.8, "layer_band_gap_eV": 0.44, "layer_gap_is_direct": true, "layer_valence_top_at": "Γ", "layer_conduction_bottom_at": "Γ", "layer_band_gap_hse06_eV": 0.68, "layer_band_gap_with_spin_orbit_eV": 0.0, "layer_ionisation_energy_eV": [4.55, 4.22], "layer_electron_affinity_eV": [4.11, 3.78], "layer_step_in_vacuum_level_eV": 0.33, "layer_magnetic_order": "none", "layer_thickness_between_outermost_nuclei_Å": 5.22, "layer_strain_when_freed_percent": -0.5, "layer_spacing_in_the_crystal_Å": 8.51, "shortest_contact_between_layers_Å": 4.12}, "ground_state": {"method": "r²SCAN+rVV10", "program": "dft", "energy_above_hull_meV_per_atom": 78, "magnetic_order": "none"}, "notes_on_the_results": {"notes": ["By an estimate from runs of rigid layers, the crystal would gain 0.4 meV/Å² by sliding its layers to another stacking.", "Where the edges lie is less sure than the gap, since other valleys may come close.", "In HSE06, by the DFT code, at the same positions and without spin–orbit coupling or a dipole correction, the layer's gap is 0.68 eV, direct or nearly so. The crystal's gap in HSE06 is 0.16 eV.", "In the DFT code's r²SCAN+rVV10, with no dipole correction, the layer's gap is none, or under 0.05 eV, with spin–orbit coupling and 0.44 eV without. The coupling may have inverted the bands, which wasn't tested.", "The shortest contact between the crystal's layers is Bi–Te, which may be partly a chemical bond, unlike those in the van der Waals crystals of our tests.", "The remaining notes are on the crystal's structure and ground state.", "The ground state's bands, in r²SCAN+rVV10, touch or overlap only slightly, and that functional can close a real gap.", "Spin–orbit coupling takes the ground state's density of states at the Fermi level from 0.04 to 0.11 per eV per atom."]}, "run_times": {"this_property": ["r²SCAN+rVV10 single point, 7 runs (4 atoms): from 6 s (64 k-points, cell with vacuum) to 79 s (1,352 k-points) on 4 vCPUs (Intel Xeon), summing to 3.6 min.", "r²SCAN+rVV10 single point (4 atoms, 1,352 k-points): 28 s on 16 vCPUs (AMD EPYC).", "r²SCAN+rVV10 relaxation in a fixed cell, 3 runs (4 atoms, 169 k-points, cell with vacuum, 4 steps): 16 to 18 s each on 4 vCPUs (Intel Xeon), summing to 51 s.", "r²SCAN+rVV10 single point with band energies, 4 runs (4 atoms, 64 k-points, cell with vacuum): from 8 s (bands at 8 k-points) to 22 s (bands at 71 k-points) on 4 vCPUs (Intel Xeon), summing to 56 s.", "HSE06 single point with band energies, 5 runs (4 atoms): from 21 s (128 k-points, bands at 7 k-points) to 29 s (128 k-points, bands at 3 k-points) on 16 vCPUs (AMD EPYC), summing to 2.2 min.", "r²SCAN+rVV10+SOC single point with band energies (4 atoms, 36 k-points, bands at 9 k-points, cell with vacuum): 21 s on 4 vCPUs (Intel Xeon).", "Together these used 65 vCPU-minutes."]}}